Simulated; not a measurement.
{"material": "amorphous Al₀.₅Si₀.₅O₁.₀₇N₀.₄₆ on Ga₂AsP", "family": "amorphous insulators on silicon, germanium and other cubic channels", "design": {"channel": "Ga2AsP", "host": "Si", "guest": "Al", "share": 0.5, "nitrogen": 0.3}, "what": "band alignment of amorphous Al₀.₅Si₀.₅O₁.₀₇N₀.₄₆ and Ga₂AsP(001), as the mean of 10 stacks", "method": "A stack is periodic, with two abrupt interfaces on Ga₂AsP(001), and has no native oxide, interlayer, hydrogen or fixed charge. Both of the channel's faces end in Ga. The insulator has just enough extra anions to take the electrons of the faces' cut bonds. The channel is an unstrained, ordered cell of eight atoms, and not a random alloy. The insulator was melted and quenched between the faces by the learned potential PET-MAD, with every mass set to 25 u, under restraints that keep the channel whole, its back bonds free of anions, the anions apart and the film unpolarised. Then r²SCAN relaxed it for up to about eight steps at one k-point, with the channel's inner planes held, and lined up the two sides by the potentials at their atoms. The insulator's edges are medians over 6 cells of the glass alone, which PET-MAD quenched and r²SCAN relaxed. They are from PBE0 with 1/ε∞ of exact exchange, in one snapshot of PET-MAD's zero-point and 300 K vibrations. The channel's edges are HSE06's at r²SCAN's lattice, with the valence edge raised as spin–orbit coupling raises r²SCAN's. The code is our DFT code, but for the channel's lattice and spin–orbit shift and the glass's ε∞, which are VASP's. The optical permittivity is from r²SCAN in VASP.", "check_against_measurements": {"summary": "This method failed its check, against internal photoemission from one group on 12 channels and photoemission from seven groups on silicon. Between channels, a change in the insulator's conduction edge over the channel's valence edge was 0.68 eV off (root mean square), where 0.5 was allowed and predicting no change gives 0.70. A change of insulator was 0.69 eV off for electrons, against 0.64, and 0.87 for holes, against 0.92. Without silica, both were about twice as far off as predicting no change. Against internal photoemission, the conduction edges of insulators other than silica lay 0.5 eV too low on silicon, on average, and 0.5 eV too high on germanium. Barriers for holes were 0.7 eV too high on average, and Al₂O₃'s and HfO₂'s on silicon 0.9 to 2.3 eV too high. Nine of the alloy channels weren't compared, SiGe among them. The channel's gap, which the barrier for electrons subtracts, is unchecked, as are the density, the permittivity and the bonds.", "properties": {}}, "caveats": ["The potential feels no long-range field, and it sets where the ions near the interface end up, and so the interface's dipole. Melting eight pairs again in r²SCAN moved their mean barriers by up to 0.7 eV, and the standard errors leave that out.", "A stack has a gap if r²SCAN gives it over 0.3 eV at its one k-point. The others are averaged in, and the mean is unsound if they are the majority.", "By our own rule, a cell is partly crystallised if its cations' strongest Bragg peak is over half a perfect crystal's. Glassy ones have 0.15 to 0.4 of it, and some lie between.", "The hybrid's gaps of these glasses can miss those of real films by about 2 eV either way. Silica's is 9.9 eV against a measured 8.9 (Afanas'ev and Stesmans, 2000)."], "percent_of_stacks_with_a_gap": 90.0, "channel_gap_ev": 1.815, "values": {"electron_barrier_ev": 2.477, "hole_barrier_ev": 2.123, "insulator_gap_ev": 6.415, "density_g_cm3": 2.552, "optical_permittivity": 2.743}, "standard_errors_of_sampling": {"electron_barrier_ev": 0.206, "hole_barrier_ev": 0.196, "insulator_gap_ev": 0.085, "density_g_cm3": 0.016, "optical_permittivity": 0.012}, "standard_deviation_between_stacks_ev": 0.581, "with_the_glass_edges_from": {"r2scan": {"electron_barrier_ev": 1.671, "hole_barrier_ev": 0.456}, "hse06": {"electron_barrier_ev": 1.901, "hole_barrier_ev": 1.177}, "dielectric_dependent_pbe0_at_rest": {"electron_barrier_ev": 2.609, "hole_barrier_ev": 2.242}}, "partly_crystallised_but_counted_with_the_rest": {"stacks": "0 of 10", "cells_of_the_glass": "0 of 6"}, "definitions": "The barrier for holes is the channel's valence edge less the insulator's, and that for electrons is the insulator's conduction edge less the channel's. By our own rule, the glass's valence edge passes over one filled level for every 20 anions, which in oxides usually puts it 0.2 to 0.7 eV under the highest, and with nitrogen can put it further. Its conduction edge passes over up to as many empty levels that are spread over fewer than ten atoms.", "run_times": ["r²SCAN and HSE06 on the channel's crystal in our DFT code (8 atoms): 49 s on 16 vCPUs (AMD EPYC).", "melt, quench and vibrations of the glass with PET-MAD, 6 runs (126 atoms): 1,967 to 2,327 s each on 4 vCPUs (Intel Xeon).", "r²SCAN relaxation of the glass in our DFT code, 6 runs (126 atoms): 115 to 253 s each on 16 vCPUs (AMD EPYC, Intel Xeon).", "levels of the glass in our DFT code, once with HSE06 and twice with dielectric-dependent PBE0, 6 runs (126 atoms): 173 to 290 s each on 16 vCPUs (AMD EPYC, Intel Xeon).", "melt and quench of the insulator on the channel with PET-MAD, 10 runs (250 atoms): 759 to 1,618 s each on 16 vCPUs (AMD EPYC, Intel Xeon).", "r²SCAN relaxation of the stack in our DFT code, 10 runs (250 atoms): 157 to 371 s each on 16 vCPUs (AMD EPYC, Intel Xeon)."]}